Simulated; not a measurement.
{"formula": "Na2LiIrO4", "space_group": "P2/m", "property": "Mössbauer parameters", "of": {"nucleus": "193Ir"}, "method": {"name": "r²SCAN", "program": "dft", "known_error": "These runs use the DFT code's usual PAW data, as the ground state did."}, "notes": ["The hyperfine field rests on the calculated magnetic order, leaves out its orbital and dipolar parts, which can be as large, and isn't given as a value. It has hardly been tested at this nucleus, and may be several times off.", "Spin–orbit coupling is left out, which can move the gradients at and beside Ir. In our tests it moved some heavy elements' by next to nothing, and Bi's in Bi₂Se₃ by over half.", "The gradients are those of the magnetic state, whose order, uneven filling of the orbitals or slight distortion can give a site a gradient or an asymmetry that the structure's symmetry forbids.", "The gradient at Ir depends on how its open d shell is filled, which spin–orbit coupling, left out here, can change. In our tests on four salts of Fe with nearly degenerate d orbitals, the splittings were mostly 1.6 to 3 times too large.", "The remaining notes are on the crystal's structure and ground state.", "With spin–orbit coupling a gap in r²SCAN is usually too narrow, so it needn't be nearer the real one than the gap without.", "The magnetic orders were compared without spin–orbit coupling, which is strong on Ir, and can change which is lowest.", "r²SCAN can choose the wrong magnetic order, or give one to a crystal that really has none."], "caution": "The crystal's structure or ground state is in some doubt; see the notes after the results.", "values": {"sites": {"Ir": {"isomer_shift_mm_per_s": 0.04, "quadrupole_splitting_mm_per_s": -2.26, "Vzz_1e21_V_per_m2": -14.0, "asymmetry": 0.51, "Vzz_axis": "towards a neighbouring O", "contact_hyperfine_field_T": null}}}, "structure": {"cell": {"a": 5.176, "b": 3.139, "c": 5.478, "beta": 108.05}, "sites": [["Na", "1a", 0, 0, 0], ["Na", "1e", 0.5, 0.5, 0], ["Li", "1f", 0, 0.5, 0.5], ["Ir", "1g", 0.5, 0, 0.5], ["O", "2m", 0.2659, 0, 0.7076], ["O", "2n", 0.2815, 0.5, 0.301]], "relaxed_in": "r²SCAN", "starting_structure": "a calculated one from the Alexandria database"}, "ground_state": {"method": "r²SCAN", "program": "dft", "energy_above_hull_meV_per_atom": 0, "magnetic_order": "antiferromagnetic"}, "notes_on_the_results": {"notes": ["The parameters are for atoms at rest. Velocities are for the γ ray of 73 keV. The splitting has the sign of eQVzz, for the ground level's tabulated quadrupole moment Q of +751 mb (Stone, IAEA, INDC(NDS)-0833, 2021).", "At Ir the calculation gives a contact hyperfine field of size 65.3 T.", "By Löwdin's projections in the DFT code, Ir's d orbitals hold 6.83 electrons, and dxy + dx²−y² − (dxz + dyz)/2 − dz² is +0.39, with z along the axis of Vzz. These counts move charge from anions to cations, so they compare only between sites with like neighbours, and to about 0.03 electron. A positive imbalance makes Vzz more positive, but uneven p orbitals, which aren't counted, often outweigh it.", "The isomer shift is against Ir metal, from the density at the nucleus by a straight line that is fitted to the measured shifts of 7 sites. So few sites make the known error itself unsure, and five of them are complex ions, which we calculated in salts of our own choice.", "The remaining notes are on the crystal's structure and ground state.", "Without a U, the gap in r²SCAN of a compound with moments on an open d shell can be several times too narrow.", "By the formula's charges, its Ir has four 5d electrons, and in an octahedron spin–orbit coupling usually leaves such an ion with no moment (J = 0). So the real crystal may well have no moments on Ir, and no order of them. In our tests K₂OsBr₆ and Ba₂YIrO₆ kept their moments even with the coupling, though both are really non-magnetic (Warzanowski et al., doi:10.1103/PhysRevB.108.125120, 2023; and Hammerath et al., arXiv:1707.06027, 2017)."]}, "run_times": {"this_property": ["r²SCAN single point with electric field gradients (16 atoms, 216 k-points, spin-polarised): 97 s on 4 vCPUs (Intel Xeon).", "r²SCAN single point (16 atoms, 216 k-points, spin-polarised): 18 s on 16 vCPUs (Intel Xeon).", "Together these used 11 vCPU-minutes."]}}